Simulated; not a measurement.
{"what": "Modifying a surface, as before an etch: added H, on 4H-SiC(0001), with one H on each top Si atom", "coverage": "6 H atoms in the cell, which is 6.1 per nm², or 1/2 for each (1×1) cell of the unreconstructed face", "series": "The coverage changes, through 2, 4, 6, 8 and 12 in the cell.", "method": "Plane-wave PAW DFT in our DFT code, with a smooth cutoff centred on 570 eV, a Γ-centred 3×3 mesh, a dipole correction, and Gaussian smearing of 0.02 eV, extrapolated to zero. Slabs and gases were relaxed in r²SCAN+rVV10. RPBE, rev-vdW-DF2 and HSE06 are single points on the r²SCAN+rVV10 structures and lattice, and of those only rev-vdW-DF2 has dispersion. The cell keeps the untreated lattice, so a modified layer can be strained. Energies have no zero-point, thermal or spin–orbit terms, and none is a barrier. Each slab's energy had a search for lower electronic states, spin-polarised ones included (a lighter one in HSE06). Each gas is the lowest of a few shapes, in each functional's own lowest spin, which needn't be the measured ground state.", "starting_surface": "C₄₈H₂₄Si₄₈, over 98.3 Å². The slab was cut from the bulk crystal, with 4 bilayers and an H-capped back. The lowest bilayer and its H are held. It ends on a hexagonally stacked bilayer, which is one of this polytype's two sorts of terrace.", "search": "Basin hopping with short anneals, on the learned potentials PET-MAD-XS and PET-MAD-S (1.6), which have no spin, tried 8,502 structures, with the added atoms on the surface, in its bonds and beneath it. From the lowest, 200 more were tried on another learned potential. The lowest structures at a neighbouring coverage (after a further search) were also tried here, first on a learned potential. The surface's own atoms could move, but none was added or lost. A structure didn't count if a molecule had come off (but for a hydride that hydrogen bonds hold), if two like added atoms had bonded, if one lay among the held atoms, or if it stood over 6 Å above the starting top. DFT calculated 20 of them and relaxed 10, with PET-MAD-S choosing the optimiser's steps. DFT ranked them without spin, apart from the few that had a search for lower states, and then tried 2 of the others again with spin. The lowest in this cell needn't be the real surface's form, nor one that it can reach.", "known_errors": "This kind's check against measurements passed for structures, and missed for energies and levels. In r²SCAN+rVV10, 25 bond lengths of adatoms on metals, Si and Ge were off by a mean 1.3% (0.03 Å), and the commonest site was right in all 30 layers, though for I on Ni(100) the lowest structure was a rebuilt one, and not the measured overlayer. It overbound H, O, Cl and I on metals by a mean 12% of the bond to the free atom (0.41 eV in 14 cases, against a mark of 8%), and by 28% in the four with a halogen. On those 14, rev-vdW-DF2 erred by 12% and RPBE by 5%. They take the lowest calculated coverage, which can be below the measured one. In r²SCAN+rVV10, eight changes of a work function, ionisation energy or electron affinity were off by a mean 38% (0.51 eV, against a mark of 25%), and 11 of 12 measured signs were right. The largest error was 87% (2.6 eV), for O on diamond, where the search found a rebuilt layer that the real surface needn't have. No binding energy was checked on a semiconductor. Against nine measured enthalpies of reactions among main-group gases, the bare electronic energies were off by a mean 2% (0.16 eV) in r²SCAN+rVV10, 8% in RPBE, 5% in rev-vdW-DF2 and 2% in HSE06. Against four of tungsten's fluorides, which also lack spin–orbit coupling, r²SCAN+rVV10 overbound by a mean 7% (0.9 eV). Removal energies haven't been checked against measurements, and aren't etch rates. They can jump by several eV between coverages, with how well the hole heals. Of about 1,600 whose remaining atoms another calculation also reached, a fifth were over 10% lower with the rest in its lowest known form. RPBE's removal energies can be far below the others'. In one test each on Si, TiN and HfO₂, relaxing the slabs in RPBE at its own volume raised them by 1, 5 and 19% (up to 0.65 eV), which closed under a fifth of that difference. A second search, twice as hard and from another seed, ended over 0.05 eV a cell above or below the first in 3 of 78 plain overlayers, and in 33 of 76 rebuilt layers. Those 33 differed by a median 3% of the mean reaction energy (0.04 eV), and four by over 10%. On the same structures and one k-point, VASP differed from our DFT code by a mean 0.7% in both 173 reaction energies (0.01 eV) and 100 removal energies (0.03 eV). Lower structures can still have been missed. A rebuilt layer's shift of levels depends on the structure that its search ended in, which all the methods share. In 76 such layers a second search moved it by a mean 22% (0.24 eV) in r²SCAN+rVV10, and by up to 2 eV, with a change of sign. It moved 78 plain overlayers' shifts by a mean 4%, and seven of those by 0.05 to 0.5 eV.", "lowest_structure_in_r²SCAN+rVV10": "Back bonds broken in the cell: 6. Added atoms that lie beneath a neighbour: 0. Atoms other than H, N, O, S and halogens that lie over 1.2 Å from the starting places that they best match: 1 C (up to 5.3 Å; 1 lifted by over 1.5 Å, and at most 2.5) and 1 Si (up to 2.4 Å). New bonds among the surface's own atoms: 1 C–Si and 2 Si–Si.", "reaction_energies_eV (negative is downhill)": [{"reaction": "1/2 H₂(g) → H(surface)", "mean_from_the_starting_surface": {"r²SCAN+rVV10": 0.2, "RPBE": 0.26, "rev-vdW-DF2": 0.21, "HSE06": 0.19}, "methods_on_its_sign": "they agree", "mean_from_4_to_6_in_the_cell": {"r²SCAN+rVV10": -0.34, "RPBE": 0.0, "rev-vdW-DF2": -0.25, "HSE06": -0.26}}, {"reaction": "H(g) → H(surface)", "mean_from_the_starting_surface": {"r²SCAN+rVV10": -2.14, "RPBE": -2.03, "rev-vdW-DF2": -2.21, "HSE06": -2.08}, "methods_on_its_sign": "they agree"}], "taking_off_an_atom": {"about": "The energy to take one atom of the surface into the gas, alone or with ligands from within 5 Å. PET-MAD-S ranked up to 12 unlike atoms that have enough within that reach, mostly with only their own and the nearest others, and DFT relaxed what the easiest of those left behind. That had no further search, so each value is an upper bound on its reaction's energy in this cell. A lone atom was taken from a modified site. Bonds and moves are net changes, since a like atom can drop into the hole. Only these products were tried.", "from_this_surface": [{"leaves_as": "SiH₂(g)", "its_unpaired_electrons_in_r²SCAN+rVV10": 0, "energy_eV": {"r²SCAN+rVV10": 3.45, "RPBE": 2.45, "rev-vdW-DF2": 3.08, "HSE06": 3.04}, "methods_on_the_sign": "they agree", "bonds_cut": {"Si–Si": 2, "Si–H": 2}, "net_bonds_gained_by_the_rest": {"Si–Si": 1, "Si–H": 1}, "its_ligands": "It had 2 of its 2 ligands, but by the net change it left 1 of those behind, and took 1 from other atoms.", "atoms_tried": 10, "largest_move_of_the_rest_Å": 1.92}, {"leaves_as": "SiH₄(g)", "its_unpaired_electrons_in_r²SCAN+rVV10": 0, "energy_eV": {"r²SCAN+rVV10": 2.81, "RPBE": 1.67, "rev-vdW-DF2": 2.53, "HSE06": 2.58}, "methods_on_the_sign": "they agree", "bonds_cut": {"Si–Si": 2, "Si–H": 1, "C–H": 1}, "its_ligands": "It had 2 of its 4 ligands, and took 2 from other atoms.", "atoms_tried": 11, "largest_move_of_the_rest_Å": 1.79}, {"leaves_as": "CH₄(g)", "its_unpaired_electrons_in_r²SCAN+rVV10": 0, "energy_eV": {"r²SCAN+rVV10": 3.0, "RPBE": 2.33, "rev-vdW-DF2": 2.98, "HSE06": 2.84}, "methods_on_the_sign": "they agree", "bonds_cut": {"C–Si": 1, "Si–H": 1}, "its_ligands": "It had 3 of its 4 ligands, and took 1 from other atoms.", "atoms_tried": 12, "largest_move_of_the_rest_Å": 0.1}], "from_the_starting_surface": [{"leaves_as": "SiH(g)", "its_unpaired_electrons_in_r²SCAN+rVV10": 1, "energy_eV": {"r²SCAN+rVV10": 8.94, "RPBE": 7.86, "rev-vdW-DF2": 8.6, "HSE06": 8.72}, "methods_on_the_sign": "they agree", "bonds_cut": {"C–Si": 3, "Si–H": 2}, "net_bonds_gained_by_the_rest": {"C–H": 1}, "its_ligands": "It had 1 of its 1 ligand, but by the net change it left 1 of those behind, and took 1 from other atoms.", "atoms_tried": 1, "largest_move_of_the_rest_Å": 1.93}]}, "the_modified_layer": {"about": "All in r²SCAN+rVV10, as means over each group. For the surface's own atoms, two numbers are the values before and after the modification. Bonds are judged by distance. A back bond joins two of the starting surface's atoms, other than H and terminal groups, and counts as broken once it's 25% longer or another atom has gone into it. ICOHP (more negative for a stronger covalent bond, and not a bond energy) and the bond order ICOBI come from our DFT code's own, still provisional projection, and compare only between bonds of the same elements. Bader's charges are left out where their basins are in doubt. Löwdin's depend on the projection, and show only trends. The starting surface already has atoms like the added ones, so which count as added, here and in the structure, goes only by matching their places, and differs from the net change. That also counts any contact that has only slipped across our limit for a bond, with hardly a move.", "added_atoms": [{"atoms": "4 H, bonded to 1 C", "height_over_those_Å": 0.39, "Bader_charge_e": 0.02, "Löwdin_charge_e": 0.2, "H–C": {"length_Å": 1.089, "ICOHP_eV": -8.63, "ICOBI": 0.91}}, {"atoms": "2 H, bonded to 1 Si", "height_over_those_Å": 1.45, "Bader_charge_e": -0.69, "Löwdin_charge_e": -0.1, "H–Si": {"length_Å": 1.492, "ICOHP_eV": -6.24, "ICOBI": 0.88}}], "net_change_in_the_count_of_H_atoms, by_their_bonds_to_atoms_other_than_H": {"H on C": 5, "H on Si": 1}, "lowest_and_highest_added_atom_over_the_starting_top_Å": [-2.58, 1.34], "mean_distance_to_the_nearest_like_added_atom_Å": {"H": 2.19}, "the_surface's_atoms": [{"atoms": "2 C, bonded to 1 H of the added atoms", "rise_Å": -0.02, "Bader_charge_e": [-2.89, -2.2], "change_of_Löwdin_charge_e": 0.07, "back_bonds_an_atom": {"before": 4.0, "kept": 3.0, "broken": 1.0}, "kept_back_bonds": {"to": "Si", "length_Å": [1.883, 1.869], "ICOHP_eV": [-7.08, -7.29], "ICOBI": [0.839, 0.85]}}, {"atoms": "1 lifted C, bonded to 2 H of the added atoms", "rise_Å": 2.52, "Bader_charge_e": [-2.89, -0.77], "change_of_Löwdin_charge_e": 0.26, "back_bonds_an_atom": {"before": 4.0, "kept": 0.0, "broken": 4.0, "new": {"Si": 1.0}}}, {"atoms": "2 Si, bonded to 1 H of the added atoms", "rise_Å": 0.68, "Bader_charge_e": [2.88, null], "change_of_Löwdin_charge_e": -0.45, "back_bonds_an_atom": {"before": 3.5, "kept": 1.5, "broken": 2.0, "new": {"Si": 1.0}}, "kept_back_bonds": {"to": "C", "length_Å": [1.885, 1.868], "ICOHP_eV": [-7.13, -7.23], "ICOBI": [0.825, 0.856]}}], "broken_back_bonds_in_the_cell": 6}, "levels_eV": {"about": "The edges are the highest filled and lowest empty levels on the mesh, from the vacuum over the top face. The whole slab's are often states of its untreated back, so the upper half's take only levels with a third or more of their weight above about the starting slab's middle, and can jump by 1 eV or more as a level crosses that share. They are a thin slab's, which may be surface states, and aren't the bulk's ionisation energy or electron affinity.", "edges": {"r²SCAN+rVV10": {"before": {"whole_slab": [-6.13, -3.29], "upper_half": [-6.39, -3.29]}, "after": {"whole_slab": [-5.87, -3.08], "upper_half": [-6.04, -3.08]}}, "HSE06": {"before": {"whole_slab": [-6.5, -3.08], "upper_half": [-6.76, -3.08]}, "after": {"whole_slab": [-6.24, -2.87], "upper_half": [-6.24, -2.87]}}}, "rise_of_the_vacuum_level_over_the_held_atoms'_potential": {"r²SCAN+rVV10": -0.25, "RPBE": -0.25, "rev-vdW-DF2": -0.25, "HSE06": -0.24}}, "other_structures": {"others_that_r²SCAN+rVV10_relaxed_to_within_0.01_to_0.2_eV_a_cell": 1}, "structure": {"about": "Relaxed in r²SCAN+rVV10, in Cartesian Å, and without its 60 deepest atoms.", "cell": [[10.652, 0.0, 0.0], [-5.326, 9.225, 0.0], [0.0, 0.0, 30.0]], "added": ["H 6.77 0.58 14.10", "H 1.68 4.55 13.59", "H 3.03 5.68 13.50", "H 3.53 7.78 11.04", "H 2.13 7.00 11.04", "H 1.79 9.21 10.18"], "others": ["H 3.33 3.95 13.62", "C 2.67 4.70 13.18", "H -1.25 9.21 12.81", "H 8.62 2.62 12.81", "H 2.44 8.08 12.79", "H 0.01 0.02 12.77", "H 5.36 3.06 12.77", "H -0.05 6.16 12.77", "H 2.57 1.65 12.75", "H 5.39 6.15 12.75", "H -2.75 4.76 12.74", "H 0.13 3.08 12.74", "H -2.78 7.56 12.74", "Si 7.02 0.14 12.70", "Si -0.36 9.21 11.61", "Si 8.18 1.84 11.61", "Si 2.66 4.62 11.31", "Si 0.03 0.03 11.28", "Si 5.33 3.07 11.28", "Si -0.04 6.14 11.28", "Si 2.64 1.58 11.27", "Si 7.96 4.65 11.26", "Si 0.04 3.10 11.26", "Si -2.71 7.66 11.26", "Si 5.34 6.15 11.26", "C 4.43 1.54 10.69", "C 7.10 3.08 10.68", "C -0.87 1.55 10.67", "C -0.91 7.68 10.67", "C -0.92 4.60 10.67", "C 1.80 0.02 10.67", "C 4.43 4.62 10.66", "C 4.53 7.71 10.64", "C 1.70 6.08 10.64", "C 1.79 3.11 10.62", "C 7.08 6.15 10.60", "Si 4.45 1.53 8.79", "Si 7.11 3.06 8.78", "Si 9.76 1.54 8.78", "Si -0.89 7.69 8.78", "Si 4.44 4.61 8.77", "Si -0.90 4.61 8.77", "Si 1.78 0.01 8.77", "Si 1.76 6.14 8.76", "Si 4.45 7.69 8.76", "Si 1.78 3.08 8.75", "Si 7.09 6.15 8.74", "Si 1.78 9.22 8.68", "C 5.33 3.07 8.15", "C 2.67 1.54 8.13", "C 0.00 3.07 8.13", "C 2.67 7.67 8.13", "C 0.00 0.01 8.13", "C -0.01 6.15 8.13", "C -0.01 9.22 8.13", "C 7.99 1.54 8.13", "C -2.66 7.69 8.13", "C 7.99 4.60 8.13", "C 2.66 4.62 8.12", "C 5.32 6.15 8.11"]}, "run_times": ["r²SCAN+rVV10 relaxation of the starting surface in our DFT code, with other functionals' single points (120 atoms): 1,669 s on 16 vCPUs (Intel Xeon).", "r²SCAN+rVV10 relaxations of a gas in our DFT code, with other functionals' single points, 6 runs (1 to 5 atoms): 29 to 682 s each on 8 vCPUs (AMD EPYC).", "relaxations with the treatment undone, on the learned potential PET-MAD-S (1.6): 31 s on 16 vCPUs (Intel Xeon 6975P-C).", "r²SCAN+rVV10 relaxations of the surfaces that products leave behind, in our DFT code, with other functionals' single points, 4 runs (118 to 123 atoms): 465 to 4,988 s each on 16 vCPUs (AMD EPYC, Intel Xeon).", "HSE06 single points in our DFT code, from r²SCAN+rVV10's states (120 atoms): 1,717 s on 32 vCPUs (Intel Xeon).", "HSE06 single points in our DFT code, from r²SCAN+rVV10's states, 3 runs (118 to 126 atoms): 40 to 99 s each on one H100.", "basin hopping on the learned potentials PET-MAD-XS and PET-MAD-S (1.6), 4 runs (126 atoms): 1,452 to 2,086 s each on 16 vCPUs (AMD EPYC).", "random changes to structures, with no calculation: 12 s on 4 vCPUs (Intel Xeon).", "relaxations with a learned potential, and not DFT, 2 runs (126 atoms): 3 to 24 s each on one shared H100.", "r²SCAN+rVV10 relaxations of a coverage's candidates in our DFT code, with other functionals' single points, 2 runs (126 atoms): 1,251 to 2,867 s each on 16 vCPUs (Intel Xeon, Intel Xeon 6975P-C)."]}